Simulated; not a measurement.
{"formula": "TiTa5", "space_group": "P2_1/m", "property": "relaxed structure and formation energy", "method": {"name": "r²SCAN", "program": "dft", "known_error": "On alloys and other crystals with few anions or none in our tests, it missed measured formation enthalpies by 0.05 eV per atom and volumes by 1.5% on average. Its competing phases and elements may have used any of our builds. Put on one zero, their energies agreed within 0.13 meV per atom in nine of ten, but about one magnetic run in fifty ended in another state."}, "notes": ["A learned potential took the relaxation's first steps, and DFT finished it. No distortion of lower symmetry was looked for, except any that an order of spins or orbitals brings, so the crystal may be unstable against one.", "The values with spin–orbit coupling rest on a further run, with no atom moved. All the others leave it out.", "The hull is built from a list of measured and predicted phases of these elements, in the same method. Most of those were relaxed by a learned potential and then loosely by DFT, which in a few left the potential's cell as it was.", "In our tests the cohesive energies of 22 transition metals missed by 0.4 eV per atom on average, and a compound carries its elements' errors in proportion.", "The states at the Fermi level are averaged over about 0.1 eV.", "A label such as Ta1 counts that element's sites, in the structure's order.", "The formation energy is relative to ω-Ti (lower in r²SCAN than its usual form) and bcc Ta.", "Our list of phases has no other structure of this formula, so none was compared."], "caution": "Some of these results are doubtful; see the notes after them.", "values": {"formation_energy_eV_per_atom": 0.036, "energy_above_hull_meV_per_atom": 44, "cohesive_energy_eV_per_atom": 7.37, "band_gap_eV": 0.0, "states_at_fermi_level_per_eV_per_atom": 1.41, "unenhanced_sommerfeld_coefficient_mJ_per_K2_per_mol_of_atoms": 3.31, "density_g_per_cm3": 14.75, "volume_Å3_per_atom": 17.87, "magnetic_order": "none", "kind_of_order_is_decided_in_this_method": false, "list_of_orders": [{"order": "parallel spins (0.4 μB on Ti)", "energy_meV_per_magnetic_atom": -2.9}, {"order": "no moments", "energy_meV_per_magnetic_atom": 0}], "formation_energy_with_spin_orbit_eV_per_atom": 0.033, "band_gap_with_spin_orbit_eV": 0.0, "states_at_fermi_level_with_spin_orbit_per_eV_per_atom": 1.42, "dimensions_of_bonding": 3, "is_polar": false, "nearest_neighbours_Å": {"Ta–Ta": 2.81, "Ti–Ta": 2.85}, "neighbours": {"Ti": "14 Ta (8 at 2.85 to 2.87 and 6 at 3.25 to 3.29 Å)", "Ta1": "11 Ta (7 at 2.83 to 2.87 and 4 at 3.28 to 3.34 Å) and 3 Ti (1 at 2.86 and 2 at 3.25 Å)", "Ta2": "11 Ta (5 at 2.83 to 2.89 and 6 at 3.26 to 3.35 Å) and 3 Ti (1 at 2.86 and 2 at 2.87 Å)", "Ta3": "11 Ta (6 at 2.81 to 2.87 and 5 at 3.28 to 3.35 Å) and 3 Ti (2 at 2.86 and 1 at 3.25 Å)", "Ta4": "2 Ti at 2.85 and 2.87 Å and 12 Ta (6 at 2.86 to 2.87 and 6 at 3.26 to 3.29 Å)", "Ta5": "11 Ta (8 at 2.83 to 2.89 and 3 at 3.33 to 3.35 Å) and 3 Ti (2 at 3.28 and 1 at 3.29 Å)"}, "lowest_mixture_of_other_formulas": [{"formula": "Ta", "space_group": "P-42_1m", "share_of_atoms": 0.833, "formation_energy_eV_per_atom": -0.01, "lies_below_the_elements_reference": true, "structure_is_from": "the Materials Project"}, {"formula": "Ti", "share_of_atoms": 0.167}], "energy_above_that_mixture_meV_per_atom": 44}, "structure": {"cell": {"a": 5.722, "b": 4.652, "c": 8.552, "beta": 109.57}, "sites": [["Ti", "2e", 0.1256, 0.25, 0.2525], ["Ta", "2e", 0.1177, 0.25, 0.585], ["Ta", "2e", 0.1294, 0.25, 0.9193], ["Ta", "2e", 0.6177, 0.25, 0.5816], ["Ta", "2e", 0.6252, 0.25, 0.249], ["Ta", "2e", 0.6318, 0.25, 0.9154]], "relaxed_in": "r²SCAN", "before_relaxation": {"source": "a calculated one from the Alexandria database", "space_group": "P2_1/m", "cell": {"a": 5.739, "b": 4.7, "c": 8.52, "beta": 109.58}, "sites": [["Ti", "2e", 0.1261, 0.25, 0.252], ["Ta", "2e", 0.1191, 0.25, 0.5844], ["Ta", "2e", 0.1269, 0.25, 0.9187], ["Ta", "2e", 0.6193, 0.25, 0.5821], ["Ta", "2e", 0.6251, 0.25, 0.2495], ["Ta", "2e", 0.6311, 0.25, 0.9163]]}}, "notes_on_the_results": {"notes": ["The relaxed crystal is itself among the listed phases, one from Alexandria.", "The magnetic order is undecided, since the lowest states are too close to rank with confidence. One of them has a net moment of 0.7 μB per formula unit, and the values are for another.", "No state is clearly lower than this one, of those found from 14 collinear starts. The list's distances and energies, per Ti, are from rougher runs with fewer k-points, on the structure relaxed from parallel spins. With the two compared states relaxed and with the full k-points, this state lies 0.4 meV per Ti above parallel spins. That is so slight that the simpler state is shown by convention."]}, "run_times": {"relaxation_and_ground_state": ["The learned potential PET-MAD, first guess at the structure, which DFT may not use (12 atoms): 17 s on 4 vCPUs (Intel Xeon).", "r²SCAN single point, 20 runs: from 16 s (12 atoms, 144 k-points, light settings) to 3.0 min (24 atoms, 84 k-points, spin-polarised, light settings) on 4 vCPUs (Intel Xeon), summing to 22 min.", "r²SCAN single point (24 atoms, 80 k-points, spin-polarised, light settings): 3 s on one H100 GPU.", "r²SCAN single point (12 atoms, 378 k-points, spin-polarised): 46 s on 16 vCPUs (AMD EPYC).", "r²SCAN relaxation (12 atoms, 200 k-points, spin-polarised, 6 steps): 5.0 min on 4 vCPUs (Intel Xeon 6975P-C).", "r²SCAN relaxation, 3 runs (12 atoms): from 23 s (378 k-points, 5 steps) to 69 s (200 k-points, spin-polarised, 6 steps) on 16 vCPUs (AMD EPYC), summing to 2.3 min.", "r²SCAN single point, 4 runs (spin-polarised, light settings): from 6.2 min (12 atoms, 144 k-points) to 20 min (24 atoms, 72 k-points) on 4 vCPUs, summing to 44 min.", "r²SCAN single point with band energies (12 atoms, 210 k-points, bands at 276 k-points): 21 s on 16 vCPUs (AMD EPYC).", "r²SCAN single point with density of states (12 atoms, 96 k-points, 768-point k-mesh for the density of states): 40 s on 4 vCPUs (Intel Xeon 6975P-C).", "r²SCAN+SOC single point with density of states (12 atoms, 96 k-points, 768-point k-mesh for the density of states): 4 s on one H100 GPU.", "Together these used 5.7 vCPU-hours and 8 s of an H100."]}}